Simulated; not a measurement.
{"formula": "InAl3As4", "space_group": "P-43m", "property": "a dopant's or impurity's charge states, levels and formation energy", "of": {"defect": "Y on Al's site"}, "series": ["Guests on Al's site in InAl3As4 (P-43m)", "Y on Al's site in different crystals"], "results": {"r²SCAN": {"method": {"name": "r²SCAN supercell at one k-point, searched from several starting structures in PBEsol, corrected for its size, and set against HSE06's band edges, with the energies of the states that are stable or nearly so from a larger supercell of 96 atoms", "program": "VASP 6.6.1 for the supercells and the alignment of the band edges, and our DFT code for the host's permittivities, gap in HSE06 and competing phases, with our own scripts for the search, the relaxations and the size correction", "known_error": "As it's run here, against 16 measured levels of s and p elements on a site (12 in Si or Ge), this method was 0.09 eV off on average, or 7% of the gap (34% at worst), where guessing mid-gap is 31% off. That passed our mark. It gave no value for 2 more. The tests of the method as it's run here weren't blind: the calculation, and our rules for which values count, were refined after results on those cases had been seen, though nothing was fitted to them. Formation energies were checked only for 8 interstitial 3d metals in Si, and were 0.43 eV (16%) from measured ones on average, and mostly too low.", "formation_energies": "They are VASP's, all raised by 0.01 eV, which is our DFT code's difference from it on single points at a charge of 0, each with its own elements. That is because VASP's PAW files here are lighter."}, "values": {"host_band_gap_in_HSE06_eV": 2.15, "stable_charges": [0], "transition_levels": [], "formation_energy_with_fermi_level_at_valence_band_top_eV": {"+1": 2.33, "0": 1.88, "-1": 4.38, "-2": 7.11}, "formation_energy_with_fermi_level_in_mid_gap_eV": 1.88, "growth_for_these_energies": {"favours_the_defect": "most", "chemical_potentials_from_elements_at_0_K_eV": {"Y": -2.86, "Al": -0.47}, "in_equilibrium_with": ["the phases into which the crystal would decompose, in its place", "solid AlAs from the Materials Project", "solid YAs from the Materials Project"]}}, "bader_charges": {"method": "Bader's partition of r²SCAN's density in our DFT code, on VASP's structures and spins, in units of e. They are usually much smaller than formal charges.", "by_the_cell's_charge": {"0": {"guest": 1.82, "atom_that_it_replaces": 2.09, "nearest_neighbours": [{"element": "As", "count": 4, "mean_charge": -1.73, "in_the_perfect_crystal": -1.78}]}}}, "second_code": {"method": "Our DFT code repeated the stable states in r²SCAN as single points on VASP's structures and spins, with its own PAW files and its own energies of the elements. It then searched each for a lower electronic state, with the spin free and the atoms held. The structures, the band edges, any change in a larger supercell and any hydrogen-like estimate are taken from the first calculation, so those aren't checked.", "formation_energy_from_the_elements_in_mid_gap": {"VASP_eV": -0.52, "dft_eV": -0.51, "difference_as_percent": 1.0}, "search_by_charge": {"0": "It found no state more than 0.05 eV lower."}}}, "HSE06": {"method": {"name": "HSE06 supercell at one k-point, with the atoms relaxed from where r²SCAN left them after a search in PBEsol, and corrected for its size, with r²SCAN's changes of energy in a larger supercell of 96 atoms", "program": "Our DFT code, after the semilocal runs in VASP 6.6.1, with our own scripts for the search, the relaxations and the size correction", "known_error": "As it's run here, against 18 measured levels of s and p elements on a site (13 in Si or Ge), this method was 0.08 eV off on average, or 9% of the gap (36% at worst), and mostly too high, where guessing mid-gap is 32% off. That passed our mark. The tests of the method as it's run here weren't blind: the calculation, and our rules for which values count, were refined after results on those cases had been seen, though nothing was fitted to them."}, "values": {"host_band_gap_eV": 2.15, "stable_charges": [0], "transition_levels": []}}, "DD-RSH-CAM": {"method": {"name": "DD-RSH-CAM supercell at one k-point, with the atoms relaxed from where r²SCAN left them after a search in PBEsol, and corrected for its size, with r²SCAN's changes of energy in a larger supercell of 96 atoms", "program": "Our DFT code, after the semilocal runs in VASP 6.6.1, with our own scripts for the search, the relaxations and the size correction", "known_error": "As it's run here, against 16 measured levels of s and p elements on a site (13 in Si or Ge), this method was 0.10 eV off on average, or 10% of the gap (42% at worst), and mostly too high, where guessing mid-gap is 31% off. That passed our mark. It gave no value for 2 more. The tests of the method as it's run here weren't blind: the calculation, and our rules for which values count, were refined after results on those cases had been seen, though nothing was fitted to them."}, "values": {"host_band_gap_eV": 2.26, "stable_charges": [0], "transition_levels": []}}}, "agreement": "The functionals r²SCAN, HSE06 and DD-RSH-CAM agree that this defect stays neutral, with no donor or acceptor level. These results aren't independent: the hybrids start from r²SCAN's structures and spins, or from each other's, and try no other charge, and r²SCAN takes HSE06's band edges.", "formation_energy_from_the_elements_in_mid_gap": {"about": "The guest comes from its element at 0 K, and any atom that it replaces returns to its own, so no compound limits their chemical potentials. The Fermi level is in the middle of HSE06's gap, and each method has its own lowest charge there. The elements have r²SCAN's structures and magnetic orders in each method, but for weak moments and moves worth under 0.05 eV, and any change that r²SCAN found in a larger supercell is added in each. Unless it's noted otherwise, the r²SCAN and rev-vdW-DF2 values are VASP's, shifted by our DFT code's difference from it on single points in r²SCAN. The HSE06 value comes from the same code and supercells as its levels, with no dispersion forces. The rev-vdW-DF2 value comes from single points in VASP on r²SCAN's structures and spins, at each charge within 0.5 eV of the lowest in r²SCAN. HSE06's and rev-vdW-DF2's formation energies haven't been checked against measurements. HSE06's value rests on elemental Y, and a hybrid is poorly suited to a metal with partly filled d bands.", "r²SCAN": {"program": "VASP, shifted towards our DFT code", "charge": 0, "energy_eV": -0.51}, "HSE06": {"program": "our DFT code", "charge": 0, "energy_eV": -0.46, "by_charge_with_fermi_level_at_valence_band_top_eV": {"0": -0.46}}, "rev-vdW-DF2": {"program": "VASP, shifted towards our DFT code", "charge": 0, "energy_eV": -0.15}, "agreement": {"on_the_sign": "they agree", "spread_eV": 0.36, "spread_as_percent_of_the_mean_size": 96}}, "explaining_quantities": {"about": "These are for the first supercell, and the charges that came out stable, except those whose energy is only an estimate. Each functional relaxes from the last one's structure, and stops once it's predicted to gain under 8 meV more (16 in r²SCAN, after its first step), so distances may be a few hundredths of an Å off its own minimum, or still the last one's. One k-point can split bonds that should be equal, by as much as 6% for a soft centre in a narrow gap, and so a splitting of that size doesn't show a real distortion. A guest's move off its site may be false too. Orbitals are Kohn–Sham ones at the supercell's one k-point, which misses the band edges, and count from that functional's own valence-band top with no correction for the cell's charge, so they aren't transition levels. The nearest atoms needn't all be bonded.", "host_band_edges_on_r²SCAN's_structure_with_the_mean_potentials_aligned": {"r²SCAN": {"valence_band_top_eV": 0.0, "conduction_band_bottom_eV": 1.87}, "HSE06": {"valence_band_top_eV": -0.21, "conduction_band_bottom_eV": 1.94}}, "host_static_permittivity_in_r²SCAN_principal_values": [11.2, 11.2, 11.2], "r²SCAN": {"moments_and_shares": "within VASP's atomic spheres", "nearest_atoms_of_the_replaced_atom_Å": {"As": [2.47, 2.47, 2.47, 2.47]}, "by_charge": {"0": {"no_atom_moved_in_this_functional": true, "nearest_atoms_Å": {"As": [2.72, 2.72, 2.73, 2.73]}, "guest_off_its_site_Å": 0.04, "largest_move_of_a_host_atom_Å": 0.27, "the_cell's_moment_μB": 0, "highest_filled_orbital": {"eV": -0.4, "percent_on_the_guest": 10}, "lowest_empty_orbital": {"eV": 2.15, "percent_on_the_guest": 20}}}}, "HSE06": {"moments_and_shares": "Hirshfeld's and Voronoi's, in our DFT code", "nearest_atoms_of_the_replaced_atom_Å": {"As": [2.47, 2.47, 2.47, 2.47]}, "by_charge": {"0": {"nearest_atoms_Å": {"As": [2.74, 2.74, 2.75, 2.75]}, "guest_off_its_site_Å": 0.03, "largest_move_of_a_host_atom_Å": 0.29, "the_cell's_moment_μB": 0, "highest_filled_orbital": {"eV": -0.46, "percent_on_the_guest": 4}, "lowest_empty_orbital": {"eV": 2.45, "percent_on_the_guest": 8}}}}, "DD-RSH-CAM": {"moments_and_shares": "Hirshfeld's and Voronoi's, in our DFT code", "nearest_atoms_of_the_replaced_atom_Å": {"As": [2.47, 2.47, 2.47, 2.47]}, "by_charge": {"0": {"nearest_atoms_Å": {"As": [2.74, 2.74, 2.75, 2.75]}, "guest_off_its_site_Å": 0.03, "largest_move_of_a_host_atom_Å": 0.29, "the_cell's_moment_μB": 0, "highest_filled_orbital": {"eV": -0.45, "percent_on_the_guest": 4}, "lowest_empty_orbital": {"eV": 2.55, "percent_on_the_guest": 8}}}}}, "structure": {"host": {"relaxed_in": "r²SCAN", "relaxed_by": "our DFT code", "cell": {"a": 5.781}, "sites": [["In", "1a", 0, 0, 0], ["Al", "3c", 0, 0.5, 0.5], ["As", "4e", 0.2605, 0.2605, 0.2605]], "starting_structure": "an ordered model of a disordered alloy, made by putting other elements into a structure from the Materials Project or the Crystallography Open Database and relaxing it with the learned potential PET-OMat"}, "defect_in_r²SCAN": {"supercell_vectors_Å": [[-5.781, -5.781, 5.781], [-5.781, 5.781, 5.781], [-5.781, 0.0, -11.561]], "the_16_nearest_atoms_from_the_guest_by_charge_Å": {"0": [["As", 1.72, 1.48, 1.5], ["As", -1.69, 1.48, -1.53], ["As", -1.66, -1.57, 1.49], ["As", 1.67, -1.55, -1.5], ["In", 0.02, 2.88, 2.89], ["In", 0.0, 2.88, -2.93], ["Al", -2.95, -0.06, 2.91], ["In", 0.03, -2.96, 2.9], ["In", 0.0, -2.95, -2.93], ["Al", -2.96, 2.92, -0.02], ["Al", 2.97, -0.06, -2.93], ["Al", 2.98, 2.92, -0.01], ["Al", 2.98, -0.03, 2.93], ["Al", -2.96, -0.03, -2.95], ["Al", -2.95, -2.99, 0.0], ["Al", 2.97, -2.99, -0.03]]}}}, "notes": {"on all the methods": ["Charges from +2 to −2 were calculated, in a supercell of 48 atoms whose images lie 10.0 Å apart. There, at one mean-value k-point, away from Γ, VASP relaxed 38 defect structures with PBEsol, and then, with r²SCAN, the best at each charge that the defect held. A relaxation stops, often at its first step in the second functional, once it is predicted to gain under 4 meV more in the first or 8 meV in the second (16 after its first step), and that gain is counted. One that runs out of steps may have up to 50 meV left. The size correction (after Kumagai and Oba) uses a static permittivity of 11.2. Of the structures in PBEsol, 20 began from random distortions, at charges of +1, 0 and −1, and eleven of these came to no usable end. Where PBEsol left other forms near the best there, the lowest few were relaxed in r²SCAN too. Last, one in PBEsol began from the best structure of a nearby charge. That stage found no clearly lower state that is counted.", "An electron that might trap itself beside it wasn't sought.", "Only the nearest neighbours are listed, so longer bonds may be left out.", "Every value leaves out spin–orbit coupling, which in r²SCAN narrows the host's gap by 0.10 eV (5%).", "The host was relaxed with its symmetry kept. On a coarser k-mesh that both codes took, VASP's gap with the supercell's PAW files differs from our DFT code's in HSE06 by +0.001 eV (+0.0%), and in DD-RSH-CAM by +0.015 eV (+0.7%).", "DD-RSH-CAM's share of exact exchange comes from the electronic permittivity in r²SCAN, and wasn't made self-consistent. Fitted to the screening in the random-phase approximation on r²SCAN's bands, its inverse range is 1.19 Å⁻¹.", "The search can still miss a lower structure. In 91 settled defects of a random sample, twelve further random starting structures at each charge that they held lowered the least energy at some Fermi level by over 0.1 eV in 11, in r²SCAN's first supercell. The median of those falls was 0.4 eV (17% of the gap), and the largest 1.9 eV. Counting unstable charges too, 27 of 424 states fell by over 0.1 eV. This record's values include no such further random structures.", "To scale any error here, 0.1 eV is 4.6% of this crystal's gap in HSE06. The tests and other runs of ours that the methods' notes cite mostly used earlier builds of the programs."], "on r²SCAN": ["Aligned by the mean electrostatic potential, HSE06's valence-band top lies 0.21 eV below r²SCAN's, and its conduction-band bottom 0.07 eV above r²SCAN's, whose gap is 1.87 eV with the supercell's settings. Unless it is said below, a deep level stays put while those edges move, so its depth changes by that edge's shift.", "With r²SCAN, VASP also relaxed the states that are stable or nearly so in a larger supercell, of 96 atoms whose images lie 14.2 Å apart, and corrected them likewise. That changed their energies by +0.02 eV at 0. The results include those changes, while the structures are the first cell's. Any other charge takes the change of the nearest one that was repeated. Counting from the valence-band top, the first cell alone gave no level in the gap.", "The defect is neutral at every Fermi level, with no level in the gap. No positive state was found to be stable in the gap (though the crossing (+1/0) lies only 0.45 eV inside the valence band). No negative state was found to be stable in the gap (though the crossing (0/−1) lies only 0.35 eV inside the conduction band).", "At a charge of 0, it has 4 As at 2.72 Å, where Al had 4 As at 2.47 Å.", "These energies put the crystal 11 meV per atom above its competing phases of other formulas, which is within the functional's error, so it is taken as level with them, which narrows the chemical potentials' range or fixes them.", "With the Fermi level at the valence-band top, the formation energy is 3.02 eV at a charge of +2. By these runs that charge is never stable, and in a larger cell the defect may not keep it.", "At a charge of +1, −1 and −2, where it isn't stable, the last carriers may be the band's own, which only so small a cell holds near the defect.", "The chemical potentials rest on energies at 0 K in r²SCAN, by our DFT code, of the elements, the host and any competing phases, each relaxed within its symmetry and searched for lower magnetic states in small cells. Those phases were picked from lists of known and predicted crystals by earlier calculations and learned potentials' estimates, so one may have been missed. Unmeasured cells that seem to be only the host with a little of the guest weren't counted.", "The formation energy depends only on the difference between the two chemical potentials, and other pairs may give the same."], "on HSE06": ["Our DFT code then relaxed the perfect cell and five of the defect's structures in HSE06, on the same lattice. The perfect cell's atoms moved by up to 0.01 Å, which gained 0.00 eV, and the defect's structures were given the same moves beforehand. The valence-band top and the gap of 2.15 eV are HSE06's by our DFT code for the crystal's own cell, whose atoms were relaxed likewise, but on a k-mesh and with its symmetry kept. That hardly changed the gap.", "At each structure's end our DFT code searched for a lower electronic state, with the net spin free. The atoms were held in that search, so it can miss a state that is lower only once they have moved. For the states that count it found none more than 0.03 eV lower.", "With r²SCAN, VASP also relaxed the states that are stable or nearly so in a larger supercell, of 96 atoms whose images lie 14.2 Å apart, and corrected them likewise. That changed their energies by +0.02 eV at 0. HSE06 wasn't run in that cell, and its energies at those charges are given the same changes. Any other charge takes the change of the nearest one that was repeated.", "The defect is neutral at every Fermi level, with no level found in the gap. No positive state was found to be stable in the gap (though the crossing (+1/0) lies only 0.36 eV inside the valence band). No negative state was found to be stable in the gap (though the crossing (0/−1) lies only 0.28 eV inside the conduction band).", "Counting from the valence-band top, the study from r²SCAN's energies, in the same gap, has no level in the gap.", "At a charge of 0, it has 4 As at 2.74 Å, where Al had 4 As at 2.47 Å.", "The defect's own relaxation in HSE06 gained 0.01 eV at +2, 0.02 eV at +1, 0.00 eV at 0, 0.01 eV at −1 and 0.01 eV at −2."], "on DD-RSH-CAM": ["Our DFT code then relaxed the perfect cell and five of the defect's structures in DD-RSH-CAM, on the same lattice. The perfect cell's atoms hardly moved. The valence-band top and the gap of 2.26 eV are DD-RSH-CAM's by our DFT code for the crystal's own cell, whose atoms were relaxed likewise, but on a k-mesh and with its symmetry kept. That hardly changed the gap. DD-RSH-CAM's share of exact exchange falls from 100% at short range to 11% at long range, which is the inverse of the crystal's electronic permittivity, and is half way between at 0.4 Å.", "At each structure's end our DFT code searched for a lower electronic state, with the net spin free. The atoms were held in that search, so it can miss a state that is lower only once they have moved. For the states that count it found none more than 0.03 eV lower.", "With r²SCAN, VASP also relaxed the states that are stable or nearly so in a larger supercell, of 96 atoms whose images lie 14.2 Å apart, and corrected them likewise. That changed their energies by +0.02 eV at 0. DD-RSH-CAM wasn't run in that cell, and its energies at those charges are given the same changes. Any other charge takes the change of the nearest one that was repeated.", "The defect is neutral at every Fermi level, with no level found in the gap. No positive state was found to be stable in the gap (though the crossing (+1/0) lies only 0.27 eV inside the valence band). No negative state was found to be stable in the gap (though the crossing (0/−1) lies only 0.18 eV inside the conduction band).", "Counting from the valence-band top, the study from r²SCAN's energies, in HSE06's gap of 2.2 eV, has no level in the gap.", "At a charge of 0, it has 4 As at 2.75 Å, where Al had 4 As at 2.47 Å.", "The defect's own relaxation in DD-RSH-CAM gained 0.01 eV at +2, 0.01 eV at +1, 0.00 eV at 0, 0.00 eV at −1 and 0.01 eV at −2."]}, "run_times": ["HSE06 single point, with a search for lower states, in our DFT code (48 atoms): 124 s on 8 vCPUs (AMD EPYC).", "HSE06 relaxation, with a search for lower states, in our DFT code, 6 runs (48 atoms): 80 to 844 s each on 8 vCPUs (AMD EPYC, Intel Xeon).", "HSE06 band edges of the host in our DFT code, 2 runs (8 atoms): 7 to 12 s each on 16 vCPUs (AMD EPYC).", "HSE06 relaxation of the host's own cell in our DFT code (8 atoms): 13 s on 8 vCPUs (AMD EPYC).", "DD-RSH-CAM single point, with a search for lower states, in our DFT code (48 atoms): 121 s on 8 vCPUs (AMD EPYC).", "DD-RSH-CAM relaxation, with a search for lower states, in our DFT code, 6 runs (48 atoms): 56 to 813 s each on 8 vCPUs (AMD EPYC, Intel Xeon).", "DD-RSH-CAM band edges of the host in our DFT code, 2 runs (8 atoms): 8 to 15 s each on 16 vCPUs (AMD EPYC).", "DD-RSH-CAM relaxation of the host's own cell in our DFT code (8 atoms): 19 s on 8 vCPUs (AMD EPYC).", "HSE06 single point of a reference in our DFT code, 2 runs (1 to 2 atoms): 11 to 20 s each on 8 vCPUs (AMD EPYC).", "r²SCAN single point, with a search for lower states, in our DFT code, 2 runs (48 atoms): 37 to 80 s each on 8 vCPUs (AMD EPYC, Intel Xeon).", "r²SCAN single point of a reference in our DFT code, 2 runs (1 to 2 atoms): 2 to 26 s each on 8 vCPUs (AMD EPYC, Intel Xeon)."]}